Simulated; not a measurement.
{"formula": "Mg7Ag2Zn2", "space_group": "Imm2", "property": "Bader charges", "method": {"name": "r²SCAN, with Bader's analysis of the density", "program": "our DFT code", "known_error": "In our tests on over 100 crystals, our DFT code's and VASP's mean charges of an element differed by 0.01 e in the median, and by about 0.3 e at most, in perchlorates, where our DFT code's match a calculation with all the electrons."}, "notes": ["Sites are numbered by element in the order of the structure's list, and are given only where an element's atoms differ by 0.05 e or more.", "A Bader charge is not an oxidation state: in a salt it's usually smaller, and in an alloy it also counts how the atoms share the space.", "Our own script averages the atoms' charges, and gives any maximum of the density on a bond between two like atoms of a non-metal or metalloid to those atoms.", "Electrons between the atoms, as in an electride, count as an atom's unless the density has a maximum there."], "values": {"mean_charges_e": {"Mg": 1.4, "Ag": -2.43, "Zn": -2.46}, "charges_of_unlike_sites_e": {"Mg1": 1.29, "Mg2": 1.44, "Mg3": 1.37, "Mg4": 1.43, "Zn1": -2.35, "Zn2": -2.58}, "mean_basin_volumes_Å3": {"Mg": 8.4, "Ag": 40.4, "Zn": 39.6}}, "structure": {"cell": {"a": 3.127, "b": 15.407, "c": 9.081}, "sites": [["Mg", "2a", 0, 0, 0], ["Mg", "4d", 0, 0.1006, 0.4506], ["Mg", "4d", 0, 0.3305, 0.6641], ["Mg", "4d", 0, 0.3521, 0.256], ["Ag", "4d", 0, 0.2485, 0.9515], ["Zn", "2a", 0, 0, 0.7009], ["Zn", "2b", 0, 0.5, 0.7557]], "relaxed_in": "r²SCAN", "starting_structure": "a calculated one from the Alexandria database"}, "ground_state": {"method": "r²SCAN", "program": "our DFT code", "energy_above_hull_meV_per_atom": 86, "magnetic_order": "none"}, "run_times": {"this_property": ["Our DFT code, r²SCAN single point with Bader charges (11 atoms, 432 k-points): 68 s on 4 vCPUs (Intel Xeon)."]}}